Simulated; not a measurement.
{"formula": "Cu4Zr7S16", "space_group": "R3m", "property": "point defect", "of": {"defect": "S vacancy", "site": ["S", "9b", 0.1694, 0.8306, 0.0176]}, "method": {"name": "DD-RSH-CAM supercell at one k-point, with the atoms held where r²SCAN left them after a search in PBEsol, and corrected for its size", "program": "VASP 6.6.1, with our DFT code for the band gap and the permittivities, and pydefect 0.10.1 for the correction", "known_error": "Seven anion vacancies' levels were 0.2 eV from measured ones on average."}, "notes": ["A shallow level's depth isn't the hybrid's own, since the model takes its mass and permittivity from the study in r²SCAN.", "The remaining notes are on the crystal's structure and ground state.", "r²SCAN puts Cu's and Ag's filled d levels too high, so such a compound's gap is typically 0.6 to 1.1 eV too narrow, and can close."], "caution": "Some of these results are doubtful; see the notes after them.", "values": {"host_band_gap_eV": 1.32, "stable_charges": [2, 1, 0], "further_charges_may_be_stable": true, "transition_levels": [{"charges": "+2/+1", "above_valence_band_eV": 1.29, "below_conduction_band_eV": 0.03, "kind": "shallow donor"}, {"charges": "+1/0", "above_valence_band_eV": 1.32, "below_conduction_band_eV": 0.0, "kind": "shallow donor"}]}, "structure": {"cell": {"a": 7.424, "c": 35.788}, "sites": [["Cu", "3a", 0, 0, 0], ["Cu", "3a", 0, 0, 0.119], ["Cu", "3a", 0, 0, 0.2866], ["Cu", "3a", 0, 0, 0.6202], ["Zr", "3a", 0, 0, 0.8099], ["Zr", "9b", 0.1616, 0.8384, 0.3891], ["Zr", "9b", 0.1676, 0.8324, 0.8931], ["S", "3a", 0, 0, 0.1845], ["S", "3a", 0, 0, 0.4304], ["S", "3a", 0, 0, 0.6838], ["S", "3a", 0, 0, 0.9341], ["S", "9b", 0.1612, 0.8388, 0.7658], ["S", "9b", 0.1678, 0.8322, 0.2642], ["S", "9b", 0.1694, 0.8306, 0.0176], ["S", "9b", 0.1743, 0.8257, 0.5178]], "relaxed_in": "r²SCAN", "starting_structure": "a guess, made by putting other elements into another crystal's structure, and relaxing or resizing it with learned potentials"}, "ground_state": {"method": "r²SCAN", "program": "our DFT code", "energy_above_hull_meV_per_atom": 0, "magnetic_order": "none"}, "notes_on_the_results": {"notes": ["Those differ slightly, which adds to the error of any difference between the runs, and can by itself fail a check.", "Charges from +2 to 0 were calculated, in a supercell of 81 atoms whose images lie 12.7 Å apart. There, at one mean-value k-point, away from Γ, VASP relaxed seven defect structures with PBEsol, and then, with r²SCAN, the best at each charge that the defect held. A relaxation stops, often at its first step in the second functional, once it is predicted to gain under 4 meV more in the first or 8 meV in the second, and that gain is counted. One that runs out of steps may have up to 50 meV left. The size correction (after Kumagai and Oba) uses a static permittivity of 18 to 30 by axis, from our DFT code's perturbation theory with r²SCAN. That functional gives this crystal a direct gap of only 0.46 eV, so the permittivity is a rough one, from a coarse k-mesh that avoids the points of high symmetry. Of three sites it is on the one that is lowest at a charge of +2, by 0.03 and 0.90 eV in PBEsol. Its other charges were started only there, and on another site its levels may differ. Of the eight sites that S has, only three were calculated.", "VASP then ran DD-RSH-CAM on two of the defect's structures and on the perfect cell, with the atoms held. Those are the states that were stable in r²SCAN or might become so, and the hybrid hasn't tested any other charge. The valence-band top is the perfect cell's highest level, moved by r²SCAN's step from its k-point to the true top, and the gap of 1.3 eV is DD-RSH-CAM's by our DFT code. DD-RSH-CAM's share of exact exchange falls from 100% at short range to 10% at long range, which is the inverse of the crystal's electronic permittivity, and is half way between at 0.4 Å. Where a band edge is made of d levels whose shell isn't full, DD-RSH-CAM's gap can be far too wide: by 1 to 3 eV in the monoxides from MnO to NiO (Liu et al., 2020, J. Phys.: Condens. Matter 32, 015502). In our tests it is 0.7 eV too wide in TiO₂, whose shell is empty, and in LiCoO₂, whose cobalt has no moment, it is 6.5 eV where HSE06 gives 4.2. In our tests DD-RSH-CAM gives Cu₂O its measured gap, but makes those of CuCl, CuBr and CuI 0.5 to 0.8 eV too wide.", "As the Fermi level rises through the gap, the defect's charge goes from +2 to +1, then 0. (+2/+1) is shallow: no deeper state of its electron was found, and a hydrogen-like model with a calculated band mass of 0.37 free-electron masses binds it by roughly 0.031 eV. (+1/0) is shallow: no deeper state of its electron was found, and a hydrogen-like model with a calculated band mass of 0.37 free-electron masses binds it by under 0.01 eV. No negative state was found to be stable in the gap.", "Counting from the valence-band top, the study from r²SCAN's energies, in HSE06's gap of 1.1 eV, has (+2/+1) shallow, about 0.031 eV from the conduction-band bottom by a hydrogen-like model; (+1/0) shallow, under 0.01 eV from the conduction-band bottom by a hydrogen-like model.", "At a charge of +2, its nearest Cu (at first 2.27 Å away) moves about 0.75 Å outwards, and its 2 nearest Zr (at first 2.50 Å away) move about 0.4 Å outwards.", "In DD-RSH-CAM some of the charge is in a band at a charge of +1, so that state is left out.", "No run was made at a negative charge, since the search stops where PBEsol shows no level of the defect's own for more electrons, so such a state isn't ruled out.", "These further numbers aren't settled. A state at a charge of +1 isn't counted, since some of the charge is in a band. If it is counted, then by DD-RSH-CAM's own states, at +2 and +1, (+2/+1) lies 0.15 eV inside the conduction band. The energy of so spread an electron depends on the cell. At its one k-point, the perfect crystal's lowest empty level lies 0.41 eV above the conduction-band bottom, and the electron gains up to 0.15 eV by exchange with itself."]}, "run_times": {"this_property": ["Our DFT code, r²SCAN DFPT permittivity and Born charges with their ground state (27 atoms, 108 k-points, further k-points of its own for the field's response): 7.3 min on 16 vCPUs (Intel Xeon).", "Our DFT code, RPA@r²SCAN dielectric matrix at one q-point with its ground state (27 atoms, 4 k-points, 2,375 empty bands, 100 eV screening cutoff): 3.8 min on 16 vCPUs (Intel Xeon).", "Our DFT code, DD-RSH-CAM single point (27 atoms, 32 k-points): 4.7 min on 32 vCPUs (Intel Xeon).", "Our DFT code, r²SCAN single point (27 atoms, 25 k-points): 12 s on 4 vCPUs (AMD EPYC).", "Our DFT code, HSE06 single point (27 atoms, 32 k-points): 97 s on 32 vCPUs (Intel Xeon).", "Our DFT code, r²SCAN single point with band energies (27 atoms, 32 k-points, bands at 4 k-points): 12 s on 4 vCPUs (AMD EPYC).", "Our DFT code, r²SCAN DFPT permittivity and Born charges with their ground state (27 atoms, 25 k-points): 15 min on 16 vCPUs (AMD EPYC).", "Our DFT code, r²SCAN DFPT Γ-point phonons with their ground state (27 atoms, 25 k-points): 4.1 h on 16 vCPUs (Intel Xeon).", "pydefect, finite-size charge corrections, 8 runs: 2 s each on 4 vCPUs (AMD EPYC), summing to 16 s.", "Its runs, timed or not, include those on the perfect crystal, and the semilocal search for the defect's structures."]}}